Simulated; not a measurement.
{"formula": "Sc4RuRh3", "space_group": "Pmmm", "property": "plasma frequency and Fermi velocity", "method": {"name": "r²SCAN", "program": "The DFT code and BoltzTraP2 26.3.1", "known_error": "In our tests on 28 metals, its plasma frequencies missed the measured ones by 13% in the median and were mostly too high, most of all in the magnets Fe and FeSn, at 1.7 and 2.6 times the measured."}, "notes": ["BoltzTraP2 interpolated the bands from 672 irreducible k-points. The sums over the Fermi surface are at 300 K, without spin–orbit coupling. The plasma frequency is Drude's, unscreened. All electrons are taken to have one mean free path λ, which isn't calculated. Correlations that make electrons heavier are left out."], "values": {"plasma_frequency_eV": 4.75, "rms_fermi_velocity_1e5_m_per_s": 6.72, "resistivity_times_mean_free_path_1e-16_ohm_m2": 16.1, "lowest_plasma_frequency_eV": 4.63, "highest_plasma_frequency_eV": 4.87, "resistivity_times_mean_free_path_along_best_axis_1e-16_ohm_m2": 15.5, "resistivity_times_mean_free_path_along_worst_axis_1e-16_ohm_m2": 17.5}, "structure": {"cell": {"a": 3.209, "b": 4.53, "c": 9.046}, "sites": [["Sc", "1a", 0, 0, 0], ["Sc", "1c", 0, 0, 0.5], ["Sc", "2r", 0, 0.5, 0.246], ["Ru", "1f", 0.5, 0.5, 0], ["Rh", "1h", 0.5, 0.5, 0.5], ["Rh", "2s", 0.5, 0, 0.2519]], "relaxed_in": "r²SCAN", "starting_structure": "a calculated one from the Alexandria database"}, "ground_state": {"method": "r²SCAN", "program": "dft", "energy_above_hull_meV_per_atom": 0, "magnetic_order": "none"}, "notes_on_the_results": {"notes": ["The plasma frequency is 4.87 eV along b, 4.76 along a and 4.63 along c, with a root mean square of 4.75. On their own k-mesh, these sums have 0.32 states per eV and atom at the Fermi level.", "The resistivity times λ is 15.5 × 10⁻¹⁶ Ω m² along b, 15.6 along a and 17.5 along c, with a harmonic mean of 16.1."]}, "run_times": {"this_property": ["r²SCAN single point with band energies (8 atoms, 324 k-points, bands at 112 k-points): 21 s on 4 vCPUs (AMD EPYC).", "r²SCAN single point with band energies, 4 runs (8 atoms, 324 k-points): from 9 s (bands at 320 k-points) to 13 s (bands at 672 k-points) on 16 vCPUs (AMD EPYC), summing to 47 s.", "BoltzTraP2, band interpolation and Boltzmann transport, 3 runs (8 atoms, 9 bands): from 11 s (264 irreducible k-points) to 12 s (672 irreducible k-points) on 4 vCPUs (Intel Xeon), summing to 35 s.", "Together these used 16 vCPU-minutes."]}}